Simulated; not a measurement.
{"step": "CH3OH* → CH3O* + H*", "covered_by": "O*, 12 in the cell, or 10.7 a nm²", "face": "Mo(110)", "about": "Part of a network of reactions for the thermal atomic layer deposition of Mo on itself. The slab was cut from the crystal at rev-vdW-DF2's lattice (a = 3.149 Å), and is 6.7 Å thick, with its lowest 50% of atoms held. In rev-vdW-DF2's tests of this slab with Cl, CO and an adatom, a finer k-mesh than the energies' moved an energy of adsorption by up to 0.03 eV (1.5%), a wider cell (where the site was the same) by 0.02 eV (0.8%), and more held layers by 0.02 eV (0.9%), where the percentages are of those energies' mean size. ", "method": "Plane-wave PAW DFT in our DFT code. rev-vdW-DF2 made the structures and vibrations, from starts that learned potentials proposed, and r²SCAN+rVV10, optB88-vdW and RPBE are single points on those structures. optB88-vdW is close kin to rev-vdW-DF2, so their agreement shows little. RPBE has no dispersion, so it binds large fragments too weakly, to the slab and to each other. A star marks what is adsorbed. Energies are electronic, with no zero-point energy unless they say so. PET-MAD ran with D3 dispersion. The slab is Mo64, with its lowest 32 atoms held, in a cell of 1.12 nm² by 25 Å, with a dipole correction. Its k-mesh is 2×2 shifted for structures and 3×3 for energies, which are extrapolated from a Gaussian smearing of 0.2 eV. Each energy had a search for lower electronic states. rev-vdW-DF2's also tested for a magnet, and the other methods have spin only where it found one. In a bond or a structure the slab's atoms are marked (s) and the layer's (l), and z is from the slab's highest atom under the layer alone. Atoms count as bonded within 1.22 times the sum of their covalent radii plus 0.1 Å, and hollows of different stacking aren't told apart. Wavenumbers are with the slab held still, so by the reduced mass the stretch of a bond to one of its atoms is too low, by up to about half where that atom is much the lighter. The layer is held still too, so the stretch of a heavy atom's bond to one of its light atoms can be several times too low. The layer's copies are spectators, and whatever the equation names is added to them. Every structure has that same count, which stay whole on the slab but are arranged anew, and its energy is taken against the layer alone, as its own search arranged it, which needn't be the lowest way. What is added can squeeze the spectators into the rest of a small cell, which can cost more than on a wide face at this coverage. Only a metal atom that is added, bare or in a complex, may bond to spectators, and not if one of its ligands is their like. Any other bond to one counts as another species, and so as another step. Whether such a layer would form, or last at a process's temperature, isn't tested here. Each reactant and product is at its lowest found, in a cell of its own with the whole layer.", "the_layer_alone_in_rev-vdW-DF2": {"copies_by_their_bonds": {"O to 3 Mo": 11, "O to 4 Mo": 1}}, "search": "The learned potential PET-MAD began 18 scans and 40 guesses with the bonds half made, tried tops in 64 further arrangements of the spectators, and refined the lowest. DFT tried 3 of its lowest paths, and a lower one may exist. Moves between sites, of the spectators too, are taken to be faster than the step.", "known_errors": ["Against 15 barriers of small molecules on Ru, Rh, Ir and NiAl, derived from measurements (three are those of functionals that match molecular beams, one of them RPBE), the mean absolute error was 0.41 eV (46% of the mean size) in rev-vdW-DF2, 0.50 (55%) in r²SCAN+rVV10, 0.35 (39%) in optB88-vdW and 0.16 (18%) in RPBE. On average rev-vdW-DF2 put the 7 from the gas 0.56 eV (77%) too low, the 5 splittings on the surface 0.29 eV (31%) too low and the 3 recombinations 0.28 eV (22%) too high. In rev-vdW-DF2, 29 differences between them of over 0.2 eV (0.87 on average) were 58% off, and 86% had the right sign. So rev-vdW-DF2 missed our pass mark (0.2 eV and 25%, with differences under 50% off and 85% right in sign). RPBE met it. Trends between faces are barely tested. No measured case had a halogen, a precursor or a large ligand, or was on Mo or a silicide.", "That check is of clean faces. Among spectators only two values were checked, water's binding among O on Ru and CO's barrier to burning among O on Rh (with 0.44 of a layer, against the measured 0.5), and the mean absolute error was 0.18 eV (20% of the mean size) in rev-vdW-DF2, 0.33 (37%) in r²SCAN+rVV10, 0.18 (21%) in optB88-vdW and 0.27 (30%) in RPBE. These are too few for a pass.", "A lower arrangement may exist. A fragment that is no step's reactant has seldom had such a start.", "Of 161 random states and tops on covered faces, a search twice as long from another seed found one lower by over 0.1 eV for 29 (18%), by 1.12 eV at most, and only a higher one for 25. It found one for 1 of the 2 that had none.", "In 14 random cases with no spin in the narrower cells, VASP's r²SCAN+rVV10 gave the saddles' heights over their two ends within 0.008 eV of this program's on average (1.0% of their mean size), and 0.04 eV at worst."], "outcome": "The top is a saddle that was converged on DFT's forces, with a negative curvature along its mode. DFT relaxations from its two sides gave the structures before and after it. Those could stop at 0.05 eV/Å, so either may be a shelf and no true minimum.", "top_above_the_reactants_eV": {"covered": {"rev-vdW-DF2": 0.65, "r²SCAN+rVV10": 0.73, "optB88-vdW": 0.72, "RPBE": 0.79, "range": "0.14 eV, 19% of their mean size (0.08 eV without RPBE)"}, "clean": {"rev-vdW-DF2": 0.25, "r²SCAN+rVV10": 0.25, "optB88-vdW": 0.28, "RPBE": 0.41}}, "top_above_the_free_molecule_eV": {"covered": {"rev-vdW-DF2": -0.38, "r²SCAN+rVV10": -0.46, "optB88-vdW": -0.38, "RPBE": 0.55, "range": "1.01 eV, 228% of their mean size (0.08 eV without RPBE)", "signs": "differ, but only by RPBE's"}, "clean": {"rev-vdW-DF2": -0.6, "r²SCAN+rVV10": -0.72, "optB88-vdW": -0.59, "RPBE": 0.13}}, "top_above_the_products_eV": {"covered": {"rev-vdW-DF2": 1.94, "r²SCAN+rVV10": 2.13, "optB88-vdW": 1.97, "RPBE": 1.82, "range": "0.31 eV, 16% of their mean size (0.19 eV without RPBE)"}, "clean": {"rev-vdW-DF2": 1.82, "r²SCAN+rVV10": 1.94, "optB88-vdW": 1.86, "RPBE": 1.7}}, "reaction_energy_eV": {"covered": {"rev-vdW-DF2": -1.29, "r²SCAN+rVV10": -1.39, "optB88-vdW": -1.26, "RPBE": -1.03, "range": "0.36 eV, 29% of their mean size (0.13 eV without RPBE)", "signs": "agree"}, "clean": {"rev-vdW-DF2": -1.57, "r²SCAN+rVV10": -1.69, "optB88-vdW": -1.58, "RPBE": -1.29}}, "rise_of_the_top_from_the_clean_face_eV": {"rev-vdW-DF2": 0.21, "r²SCAN+rVV10": 0.26, "optB88-vdW": 0.21, "RPBE": 0.41, "range": "0.20 eV, 73% of their mean size (0.05 eV without RPBE)", "signs": "agree"}, "rates": {"about": "By transition-state theory, at kT/h over the highest in free energy of the top and the two sides, with no tunnelling, diffusion or count of equivalent paths. Where two fragments meet, a constant is per site, and is to be multiplied by both coverages. The adsorbate's atoms vibrate harmonically on a rigid slab, with imaginary modes and those under 50 cm⁻¹ raised to that, which understates the entropy of what is loosely bound. They leave out the layer's own vibrations and the entropy of its arrangements.", "°C": [200, 300, 400], "forward": {"rev-vdW-DF2_zero_point_change_to_the_top_eV": -0.19, "rev-vdW-DF2_prefactor_over_the_top_at_300_°C_per_s": "2.8e+12", "log10_rate_constant_per_s": {"rev-vdW-DF2": [7.5, 8.4, 9.0], "r²SCAN+rVV10": [6.6, 7.6, 8.4], "optB88-vdW": [6.8, 7.8, 8.5], "RPBE": [6.0, 7.2, 8.0], "range": [1.5, 1.2, 1.0], "range_without_RPBE": [0.9, 0.8, 0.6]}}, "backward": {"rev-vdW-DF2_zero_point_change_to_the_top_eV": -0.07, "rev-vdW-DF2_prefactor_over_the_top_at_300_°C_per_s": "2.1e+13", "log10_rate_constant_per_s": {"rev-vdW-DF2": [-6.6, -3.1, -0.6], "r²SCAN+rVV10": [-8.6, -4.7, -2.0], "optB88-vdW": [-7.0, -3.4, -0.9], "RPBE": [-5.4, -2.0, 0.3], "range": [3.2, 2.7, 2.3], "range_without_RPBE": [2.0, 1.6, 1.4]}}, "from_the_gas": {"about": "Of an ideal gas that is trapped at every collision, and then either leaves or takes this step, on 15 sites a nm². It assumes a free way to where the path begins, which may be a ready hole in the layer, so the real chance may be orders of magnitude lower.", "collisions_per_site_and_s_at_10_Pa": [14000.0, 13000.0, 12000.0], "log10_chance_per_collision_if_the_way_in_is_free": {"rev-vdW-DF2": [0.0, -0.1, -0.4], "r²SCAN+rVV10": [0.0, 0.0, -0.1], "optB88-vdW": [0.0, -0.2, -0.4], "RPBE": [-8.7, -7.8, -7.1], "range": [8.7, 7.8, 7.0], "range_without_RPBE": [0.0, 0.2, 0.3]}}}, "in_rev-vdW-DF2": {"apart": {"CH3OH*": "O to 2 Mo", "CH3O*": "O to 3 Mo", "H*": "H to 2 Mo"}, "along_the_path": {"before": {"eV_against_the_top_on_the_structures_mesh": -0.65, "parting_O5–H6_Å": 0.98, "bonded": "O to 2 Mo"}, "top": {"eV_against_the_top_on_the_structures_mesh": 0.0, "parting_O5–H6_Å": 1.3, "bonded": "O to 2 Mo; H to 1 Mo"}, "after": {"eV_against_the_top_on_the_structures_mesh": -1.58, "parting_O5–H6_Å": 2.86, "bonded": "O to 3 Mo; H to 2 Mo"}}, "at_the_top": {"bonds_to_the_slab_Å": {"O5–Mo(s)": [2.19, 2.22], "H6–Mo(s)": [2.14]}, "own_bonds_Å": {"C1–H2": 1.1, "C1–H3": 1.1, "C1–H4": 1.1, "C1–O5": 1.45}, "bader_charge_e": -0.31, "bader_charges_e": {"C1": 0.42, "H2": 0.05, "H3": 0.06, "H4": 0.06, "O5": -1.05, "H6": 0.15}, "work_function_eV": {"the_layer_alone": 5.94, "with_it": 5.38}, "wavenumbers_cm-1": "1435i 92 114 122 241 331 359 897 930 1052 1127 1161 1404 1427 1433 2949 3035 3047", "to_the_nearest_spectators_Å": ["H6–O(l) 2.47", "O5–O(l) 2.67", "H4–O(l) 2.75"], "structure_Å": "C1 0.00 0.00 2.92; H2 -0.94 0.25 3.42; H3 0.86 0.44 3.44; H4 0.11 -1.09 2.84; O5 -0.03 0.56 1.58; H6 -0.29 1.80 1.32; Mo(s) 1.42 0.35 -0.09; Mo(s) -1.27 0.35 -0.21; Mo(s) 0.73 2.99 -0.14; O(l) -2.70 1.40 0.92; O(l) 2.10 2.04 0.99; O(l) 0.86 -3.09 1.11"}}, "doubts": ["The barrier to getting through the layer from the gas has no estimate here, and may be what limits this step."], "run_times": ["a search for a fragment's layers with the learned potential PET-MAD (89 atoms): 1,288 s on 16 vCPUs (AMD EPYC).", "anneals by molecular dynamics, and relaxations with a learned potential, and not DFT (76 atoms): 125 s on one shared H100.", "relaxations with a learned potential, and not DFT (76 atoms): 2 s on one shared H100.", "rev-vdW-DF2 relaxation of a slab in our DFT code, 5 runs (76 atoms): 40 to 152 s each on 16 vCPUs (AMD EPYC, Intel Xeon).", "rev-vdW-DF2 single point on a slab in our DFT code, with a search for lower electronic states, 4 runs (76 to 82 atoms): 20 to 328 s each on 16 vCPUs (AMD EPYC).", "a search for a fragment's poses with the learned potential PET-MAD (70 atoms): 112 s on 16 vCPUs (AMD EPYC).", "a search for a step's saddles with the learned potential PET-MAD, 2 runs (70 to 82 atoms): 804 to 1,159 s each on 16 vCPUs (AMD EPYC).", "a search for a fragment's poses among spectators with the learned potential PET-MAD (82 atoms): 244 s on 16 vCPUs (AMD EPYC).", "rev-vdW-DF2 search for a saddle and its ends in our DFT code, with the learned potential PET-MAD choosing the steps (82 atoms): 2,323 s on 16 vCPUs (Intel Xeon).", "r²SCAN+rVV10 single point on a slab in our DFT code, with a search for lower electronic states, 2 runs (76 to 82 atoms): 150 to 268 s each on 16 vCPUs (AMD EPYC).", "optB88-vdW single point on a slab in our DFT code, with a search for lower electronic states, 2 runs (76 to 82 atoms): 68 to 125 s each on 16 vCPUs (AMD EPYC, Intel Xeon).", "RPBE single point on a slab in our DFT code, with a search for lower electronic states, 2 runs (76 to 82 atoms): 35 to 56 s each on 16 vCPUs (AMD EPYC).", "rev-vdW-DF2 force constants of an adsorbate by finite differences in our DFT code (82 atoms): 1,259 s on 16 vCPUs (Intel Xeon)."]}